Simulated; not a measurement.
{"material": "amorphous SiO₂/largely crystalline HfO₂ with an oxide layer of 50% V and 50% Y", "family": "dipole layers between amorphous silica and largely crystalline hafnia", "design": {"dopant": "V", "codopant": "Y", "share": 50}, "added_cations_1e14_per_cm2": {"V": 3.63, "Y": 3.63}, "method": "Learned potentials made this structure. NEP89 quenched the two films, and PET-MAD relaxed them, and then, with every mass set to 25 u, melted the middle of the stack at 5000 K, held it at 3200 K for 4.5 ps, cooled it to 1400 K in 9 ps and then to 100 K, and relaxed it. r²SCAN at 500 eV (PAW, Γ point, dipole correction) then relaxed it for up to 12 steps, towards 0.12 eV/Å. Atoms tagged 0 stayed where the potentials put them, and those tagged 2 moved as one body. The undoped stacks' and crystalline oxides' values were calculated beforehand in the DFT code, with the same PAW files. A threshold shift is the vacuum step of a blank, which is the same stack with a layer of HfO₂, less this stack's.", "check_against_measurements": "This method missed its check: for six elements, differences between mean shifts were 0.32 V off, where 0.25 was allowed and predicting no change gives 0.44. That supports a large change's direction, and not its size. The other quantities are unchecked. No measured shift was compared for V. Measured with Y alone, in other stacks: −0.14 V for 0.1 nm of its oxide, and −0.22 V for 0.7 nm (Zheng et al., IEEE Transactions on Electron Devices, 2022).", "limits": "There is no silicon channel, gate metal or fixed charge, and the layer was put at the interface by hand. The potentials have no explicit long-range electrostatics. PET-MAD's energies favour large dipoles more than r²SCAN's do, so it probably exaggerates differences between layers. The slab's free faces can set its gap. The melt's height is fixed by an assumed volume for each oxide, which the added thickness mostly repeats.", "note": "This is one small glass. Its step scatters from glass to glass by 0.6 to 1.2 V, depending on the layer, so only the mean of many is a prediction. A state's shares are as the DFT code divides it among the atoms, and another division would give other shares.", "zero_of_the_shifts": "The blank only adds HfO₂ to HfO₂, which should shift nothing, yet its vacuum step lies 0.26 ± 0.05 V from that of the stack with no layer, for an unknown cause. So the zero of these shifts is unsure by about that much, and those from the blank were mostly more negative than the measured ones. This layer's mean shift is negative from the blank and positive from the stack with no layer, so the calculation doesn't show which way it moves a threshold.", "threshold_shift_of_all_cells_V": {"mean": -0.261, "standard_error": 0.068, "cells": 127, "mean_from_the_stack_with_no_layer": 0.007}, "r2SCAN": {"vacuum_step_hafnia_less_silica_eV": -1.468, "slab_gap_eV": 2.119, "highest_filled_state_shares": {"O": 0.95, "Si": 0.02, "Hf": 0.0, "Y": 0.03, "V": 0.0}, "lowest_empty_state_shares": {"O": 0.26, "Si": 0.0, "Hf": 0.04, "Y": 0.0, "V": 0.7}, "threshold_shift_V": -0.125, "largest_force_left_eV_per_angstrom": 0.091, "dopants": {"V": {"effective_coordination_number": 3.93, "oxygen_bond_angstrom": 1.736, "share_of_its_oxygens_on_Si": 0.06, "share_of_its_oxygens_on_Hf": 0.62}, "Y": {"effective_coordination_number": 5.25, "oxygen_bond_angstrom": 2.237, "share_of_its_oxygens_on_Si": 0.52, "share_of_its_oxygens_on_Hf": 0.43}}, "Si_O_Si_bridges": 42, "oxygens_on_one_Si": 12, "O_O_bonds": 0}, "structure_from_the_learned_potentials": {"cell_angstrom": [10.5, 10.5, 29.0], "elements": "O O O Si O Si O Si O O O Si Si O Si O Si O O Si O O O Si Si O O O Si Si O Si O Si O Si O Si O Si O O Si O Si O O O O Si O O O O O O O O O O Si O Si O Si O O O O O Si O O O O O Hf O Hf Hf Hf Hf O O O O Hf O O Hf O O Hf O O Hf O O Hf O O O Hf O O O O Hf O Hf Hf O O O Hf O Hf O Hf O Hf O O Hf O O O O O O O O O O Hf Hf O Hf O Hf O O Hf O O Y O O O V O O O O O O O O O V V Y V O O Y O Y", "tags": "000101100101110000010110110111000110101010011011010010101100001101010001111121112211212122222212221121112121221222111212111222212112112122122112111111111111111111111111", "positions_angstrom": [[5.747, 2.725, 7.36], [1.735, 3.892, 5.391], [0.318, 4.396, 7.538], [6.454, 2.863, 8.821], [6.294, 5.914, 7.22], [4.455, 0.543, 15.272], [0.088, 4.162, 10.278], [0.259, 4.372, 5.911], [9.318, 0.576, 5.13], [6.298, 3.717, 12.298], [5.131, 6.697, 5.124], [9.626, 7.91, 10.351], [0.244, 5.259, 9.054], [8.69, 2.658, 11.246], [8.843, 1.992, 5.79], [10.344, 5.91, 5.507], [7.461, 5.685, 8.322], [9.013, 8.357, 5.77], [1.593, 8.544, 7.494], [6.799, 8.014, 10.078], [6.5, 4.325, 5.169], [5.768, 8.993, 9.273], [9.522, 8.308, 11.954], [5.953, 2.95, 5.771], [1.707, 7.899, 8.979], [3.691, 3.493, 11.868], [3.918, 0.04, 8.356], [9.692, 6.341, 9.863], [7.216, 4.401, 13.415], [4.29, 8.976, 8.66], [9.634, 3.344, 5.3], [9.035, 6.769, 5.972], [1.346, 0.962, 8.162], [9.753, 3.785, 11.676], [3.454, 6.747, 15.096], [6.416, 5.857, 5.591], [0.526, 8.546, 9.866], [2.049, 9.017, 6.011], [7.25, 1.532, 9.392], [10.226, 0.905, 8.193], [6.881, 6.463, 9.606], [4.352, 7.884, 7.463], [3.193, 3.701, 6.119], [1.538, 6.265, 8.924], [5.132, 2.928, 11.465], [0.735, 9.336, 5.154], [3.123, 8.365, 9.633], [5.325, 1.342, 11.672], [9.304, 1.963, 7.359], [9.005, 9.624, 12.756], [8.743, 6.346, 7.544], [9.842, 10.011, 7.466], [0.335, 3.268, 12.759], [4.4, 3.028, 5.206], [8.3, 8.58, 9.714], [3.531, 5.275, 6.6], [5.333, 3.273, 9.873], [3.427, 0.037, 16.412], [7.236, 1.981, 5.455], [2.794, 10.474, 6.119], [9.833, 9.723, 5.866], [7.792, 6.409, 5.016], [8.433, 1.286, 10.48], [8.202, 0.151, 11.669], [3.943, 6.858, 6.227], [9.795, 0.869, 9.734], [7.516, 4.09, 8.639], [6.478, 5.586, 14.182], [2.828, 7.73, 5.413], [3.059, 2.506, 7.242], [2.815, 0.906, 7.471], [7.749, 9.464, 13.785], [7.553, 9.198, 19.155], [2.196, 2.812, 20.364], [5.234, 5.846, 18.716], [0.728, 2.749, 18.223], [0.467, 5.579, 23.553], [3.865, 1.652, 14.316], [7.416, 2.279, 16.437], [0.57, 1.573, 19.784], [2.218, 8.244, 22.449], [7.465, 5.58, 23.553], [0.94, 5.799, 17.4], [2.281, 0.414, 19.23], [7.467, 6.832, 21.97], [3.225, 4.956, 16.834], [9.216, 8.243, 22.452], [5.578, 2.867, 20.414], [7.464, 4.108, 22.166], [5.713, 2.992, 22.456], [0.465, 9.358, 22.166], [9.214, 4.432, 23.981], [7.467, 0.328, 23.559], [7.464, 1.581, 21.978], [7.648, 4.968, 19.342], [0.466, 0.327, 23.56], [5.72, 9.68, 23.981], [2.216, 4.43, 23.983], [2.133, 4.189, 18.407], [5.917, 0.987, 15.943], [7.468, 9.361, 22.162], [5.722, 7.872, 20.371], [7.521, 7.195, 19.708], [3.924, 3.036, 18.448], [5.711, 1.624, 23.932], [7.189, 2.215, 18.514], [2.214, 6.872, 23.921], [0.625, 6.963, 19.69], [5.716, 6.875, 23.923], [3.964, 5.58, 23.552], [5.793, 3.944, 18.707], [3.962, 4.106, 22.163], [9.214, 9.679, 23.984], [9.217, 1.622, 23.932], [2.295, 9.579, 17.711], [8.981, 3.654, 17.256], [6.966, 9.42, 15.685], [2.213, 1.62, 23.934], [9.236, 9.324, 18.003], [5.713, 4.434, 23.977], [3.955, 1.593, 19.898], [10.278, 5.031, 19.473], [7.982, 0.119, 16.995], [2.214, 2.989, 22.458], [0.465, 6.831, 21.968], [3.966, 6.832, 21.968], [2.218, 9.678, 23.979], [5.435, 0.288, 19.757], [9.218, 6.873, 23.925], [9.324, 7.806, 20.408], [2.184, 8.097, 20.386], [0.466, 1.58, 21.976], [7.724, 3.322, 14.574], [8.978, 7.109, 18.081], [9.214, 2.992, 22.457], [3.936, 7.106, 19.725], [3.963, 1.581, 21.976], [5.718, 8.244, 22.449], [9.267, 2.758, 20.242], [3.968, 0.327, 23.559], [3.97, 9.36, 22.165], [9.524, 0.309, 19.408], [7.334, 0.706, 19.846], [0.466, 4.107, 22.166], [8.764, 4.724, 12.684], [2.506, 3.075, 13.478], [1.165, 1.871, 14.931], [0.973, 7.419, 15.632], [6.177, 3.896, 16.756], [9.07, 3.997, 18.953], [3.52, 8.121, 18.077], [1.552, 4.767, 14.703], [9.221, 1.628, 15.424], [6.38, 8.158, 11.594], [0.623, 8.481, 18.302], [10.238, 10.274, 13.612], [6.331, 7.835, 16.49], [5.135, 9.734, 14.495], [9.287, 5.812, 15.485], [2.15, 5.98, 15.784], [9.942, 6.977, 16.417], [5.39, 5.979, 15.985], [0.071, 0.658, 15.162], [0.48, 10.338, 16.63], [2.4, 5.673, 19.699], [9.935, 3.776, 14.822], [9.053, 8.47, 16.029], [5.921, 10.019, 12.455]]}, "structure_after_r2SCAN": {"cell_angstrom": [10.5, 10.5, 29.0], "elements": "O O O Si O Si O Si O O O Si Si O Si O Si O O Si O O O Si Si O O O Si Si O Si O Si O Si O Si O Si O O Si O Si O O O O Si O O O O O O O O O O Si O Si O Si O O O O O Si O O O O O Hf O Hf Hf Hf Hf O O O O Hf O O Hf O O Hf O O Hf O O Hf O O O Hf O O O O Hf O Hf Hf O O O Hf O Hf O Hf O Hf O O Hf O O O O O O O O O O Hf Hf O Hf O Hf O O Hf O O Y O O O V O O O O O O O O O V V Y V O O Y O Y", "tags": "000101100101110000010110110111000110101010011011010010101100001101010001111121112211212122222212221121112121221222111212111222212112112122122112111111111111111111111111", "positions_angstrom": [[5.747, 2.725, 7.36], [1.735, 3.892, 5.391], [0.318, 4.396, 7.538], [6.456, 2.871, 8.81], [6.294, 5.914, 7.22], [4.482, 0.58, 15.164], [0.131, 4.146, 10.217], [0.259, 4.372, 5.911], [9.318, 0.576, 5.13], [6.382, 3.856, 12.174], [5.131, 6.697, 5.124], [9.626, 7.891, 10.318], [0.266, 5.262, 9.022], [8.716, 2.669, 11.233], [8.843, 1.992, 5.79], [10.344, 5.91, 5.507], [7.461, 5.685, 8.322], [9.013, 8.357, 5.77], [1.593, 8.544, 7.494], [6.81, 8.007, 10.062], [6.5, 4.325, 5.169], [5.767, 8.993, 9.274], [9.495, 8.28, 11.918], [5.953, 2.95, 5.771], [1.712, 7.901, 8.975], [3.774, 3.613, 11.86], [3.918, 0.04, 8.356], [9.706, 6.324, 9.838], [7.316, 4.494, 13.303], [4.292, 8.976, 8.655], [9.634, 3.344, 5.3], [9.035, 6.769, 5.972], [1.346, 0.962, 8.162], [9.796, 3.8, 11.607], [3.539, 6.737, 14.928], [6.416, 5.857, 5.591], [0.526, 8.543, 9.858], [2.049, 9.017, 6.011], [7.253, 1.545, 9.376], [10.226, 0.905, 8.193], [6.875, 6.455, 9.606], [4.352, 7.884, 7.463], [3.193, 3.701, 6.119], [1.556, 6.27, 8.904], [5.195, 3.023, 11.434], [0.735, 9.336, 5.154], [3.125, 8.368, 9.63], [5.41, 1.446, 11.674], [9.304, 1.963, 7.359], [9.008, 9.624, 12.683], [8.743, 6.346, 7.544], [9.842, 10.011, 7.466], [0.379, 3.272, 12.679], [4.4, 3.028, 5.206], [8.306, 8.557, 9.664], [3.531, 5.275, 6.6], [5.318, 3.303, 9.828], [3.447, 0.05, 16.278], [7.236, 1.981, 5.455], [2.794, 10.474, 6.119], [9.833, 9.723, 5.866], [7.792, 6.409, 5.016], [8.441, 1.31, 10.456], [8.203, 0.147, 11.606], [3.943, 6.858, 6.227], [9.81, 0.881, 9.732], [7.516, 4.09, 8.639], [6.604, 5.671, 14.102], [2.828, 7.73, 5.413], [3.059, 2.506, 7.242], [2.815, 0.906, 7.471], [7.759, 9.5, 13.715], [7.659, 9.163, 19.001], [2.308, 2.769, 20.113], [5.304, 5.8, 18.46], [0.8, 2.757, 18.009], [0.58, 5.503, 23.302], [3.895, 1.684, 14.204], [7.474, 2.297, 16.24], [0.672, 1.546, 19.547], [2.331, 8.168, 22.197], [7.579, 5.504, 23.302], [1.066, 5.831, 17.296], [2.363, 0.36, 19.024], [7.58, 6.756, 21.718], [3.317, 4.932, 16.65], [9.329, 8.167, 22.2], [5.689, 2.782, 20.172], [7.577, 4.032, 21.914], [5.826, 2.916, 22.204], [0.578, 9.283, 21.914], [9.328, 4.356, 23.729], [7.58, 0.252, 23.308], [7.577, 1.506, 21.726], [7.722, 4.942, 19.111], [0.579, 0.251, 23.308], [5.834, 9.605, 23.729], [2.329, 4.354, 23.732], [2.261, 4.133, 18.222], [5.934, 1.024, 15.846], [7.582, 9.285, 21.911], [5.813, 7.808, 20.122], [7.627, 7.155, 19.476], [4.035, 2.971, 18.217], [5.824, 1.548, 23.68], [7.366, 2.302, 18.314], [2.327, 6.796, 23.67], [0.737, 6.886, 19.433], [5.829, 6.799, 23.672], [4.078, 5.504, 23.3], [5.884, 3.911, 18.492], [4.076, 4.031, 21.912], [9.327, 9.603, 23.732], [9.331, 1.546, 23.68], [2.348, 9.502, 17.527], [9.082, 3.689, 17.005], [6.974, 9.464, 15.595], [2.326, 1.544, 23.683], [9.31, 9.312, 17.844], [5.826, 4.358, 23.726], [4.061, 1.522, 19.644], [10.306, 4.996, 19.286], [7.995, 0.144, 16.925], [2.327, 2.914, 22.207], [0.579, 6.756, 21.717], [4.079, 6.756, 21.716], [2.332, 9.602, 23.727], [5.552, 0.263, 19.375], [9.331, 6.797, 23.674], [9.445, 7.746, 20.154], [2.288, 8.055, 20.118], [0.579, 1.504, 21.725], [7.807, 3.353, 14.41], [9.034, 7.069, 17.838], [9.327, 2.916, 22.206], [4.033, 7.056, 19.481], [4.076, 1.505, 21.725], [5.832, 8.168, 22.198], [9.374, 2.716, 20.016], [4.081, 0.251, 23.307], [4.084, 9.284, 21.913], [9.621, 0.289, 19.21], [7.44, 0.702, 19.575], [0.579, 4.031, 21.915], [8.848, 4.798, 12.572], [2.531, 3.116, 13.381], [1.199, 1.891, 14.825], [1.096, 7.473, 15.524], [6.236, 3.895, 16.549], [9.137, 3.952, 18.723], [3.573, 8.018, 17.801], [1.585, 4.805, 14.593], [9.249, 1.596, 15.266], [6.414, 8.168, 11.58], [0.67, 8.441, 18.088], [10.277, 10.279, 13.483], [6.409, 7.873, 16.421], [5.162, 9.763, 14.405], [9.403, 5.865, 15.286], [2.238, 6.004, 15.657], [10.015, 7.042, 16.227], [5.454, 6.016, 15.879], [0.122, 0.656, 15.026], [0.525, 10.362, 16.502], [2.514, 5.6, 19.522], [10.008, 3.788, 14.733], [9.134, 8.525, 15.842], [5.919, 10.053, 12.363]]}, "run_times": ["melt and quench of 2 cells with the learned potential PET-MAD, 64 runs (168 atoms): 2,280 to 5,525 s each on 4 vCPUs (AMD EPYC, Intel Xeon).", "r²SCAN relaxation, 128 runs (168 atoms): 89 to 735 s each on 16 vCPUs (AMD EPYC, Intel Xeon).", "HSE06 single point, 4 runs (168 atoms): 454 to 712 s each on 16 vCPUs (AMD EPYC)."]}